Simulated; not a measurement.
{"material": "amorphous B₅₂C₃₈N₁₀ at 2.964 g/cm³", "family": "covalent amorphous films", "design": {"base": "B", "second": "C", "second_percent": 38, "third": "N", "third_percent": 10, "fourth": null, "fourth_percent": 0, "packing": 98}, "nominal_atomic_percent": {"B": 52.0, "C": 38.0, "N": 10.0}, "method": "Learned potentials (NEPs) cooled 6 melts of about 100 atoms (starting temperature 4200 to 4900 K) at 9.2 to 38 K/ps, at the design's density. Of several coolings of each, the amorphous one of lowest energy was annealed by the learned potential PET-MAD. The amorphous ones were 6 from NEP89. r²SCAN+rVV10 then relaxed each glass's atoms at 0 K. Springs hindered gas molecules from forming while it was hot, and where there is Si they also hinder any O from bonding to C or H. The density is an input. So fast a quench leaves far more dangling bonds than a real film has, and the composition may really crystallise or unmix. VASP then calculated the cells in r²SCAN+rVV10 at one k-point, without spin. A cell counts as relaxed if no force is over 0.15 eV/Å. A learned potential proposes how the ions follow a strain or a field, and directions in which it slides are pinned. That can leave one cell's modulus a fifth too high. The moduli are Voigt's averages, an upper bound. Neighbours are counted within 0.4 Å of the sum of their covalent radii but not across four-membered rings, and their means are over the atoms other than hydrogen. The mean bond length averages each kind of bond's median, and leaves out bonds to hydrogen. The formation energy is from the elements' crystals and molecules, whose runs had their own cutoff and k-meshes, with no correction. The electrons' responses are plain r²SCAN's. The spectrum is of independent electrons on a finer mesh, with the empty bands raised by HSE06's shift. The index is at 633 nm, from ε∞ in a finite field, with that spectrum's dispersion. A defect's absorption can pull a cell's index below √ε∞.", "check_against_measurements": {"summary": "Against measurements on deposited films, at their measured densities, this method's mean error, and its root-mean-square error in a change, were: Young's modulus 15% high and 31% (9 cases, and 4 with no value); index 31% high and 76% (10 cases, and 7 with no value); dielectric constant κ 4% low and 23% (13 cases, and 1 with no value). Over amorphous materials of all sorts, they were 1% high and 2% for 50 bond lengths, and 1% high and 13% for 53 coordination numbers. The index did no better than predicting no change. No formation energy or thermal conductivity was compared.", "properties": {"Young's modulus": {"bar": "missed, with an error in a change of 31%, against a bar of 22% and 143% for predicting no change", "least_change_taken_as_resolved": "37%"}, "dielectric constant κ": {"bar": "missed, with an error in a change of 23%, against a bar of 15% and 40% for predicting no change", "least_change_taken_as_resolved": "27%"}, "mean bond length": {"bar": "missed, with an error in a change of 2.7% among films, against a bar of 2% and 22% for predicting no change", "least_change_taken_as_resolved": "4%"}, "mean coordination number": {"bar": "missed, with an error in a change of 13% (15% among films), against a bar of 10% and 69% for predicting no change", "least_change_taken_as_resolved": "17%"}}, "failed": {"refractive index": "an error in a change of 76%, against a bar of 3.5% and 18% for predicting no change"}}, "caution": "Some of these results are doubtful; see the notes after them.", "density_g_per_cm3": {"mean": 2.964, "standard_error": 0.0, "cells": 6}, "youngs_modulus_gpa": {"mean": 515.112, "standard_error": 11.216, "cells": 5}, "mean_coordination": {"mean": 4.347, "standard_error": 0.047, "cells": 6}, "mean_bond_length_angstrom": {"mean": 1.615, "standard_error": 0.004, "cells": 6}, "formation_energy_ev_per_atom": {"mean": 0.157, "standard_error": 0.011, "cells": 6}, "pressure_gpa": {"mean": 19.343, "standard_error": 0.934, "cells": 6}, "reuss_lower_bound_on_youngs_modulus_gpa": 500.968, "neighbours": {"B": {"B": {"number": 1.609, "median_distance_angstrom": 1.813}, "C": {"number": 2.205, "median_distance_angstrom": 1.592}, "N": {"number": 0.702, "median_distance_angstrom": 1.519}}, "C": {"B": {"number": 3.018, "median_distance_angstrom": 1.592}, "C": {"number": 1.193, "median_distance_angstrom": 1.53}, "N": {"number": 0.044, "median_distance_angstrom": 1.478}}, "N": {"B": {"number": 3.65, "median_distance_angstrom": 1.519}, "C": {"number": 0.167, "median_distance_angstrom": 1.478}}}, "notes_on_the_results": {"remarks": ["Cell 1 gave no response to a field. Its ε∞ was very uneven or far too large, as a level in the gap can make it, and is left out.", "Cell 2 gave no response to a field. Its ε∞ was very uneven or far too large, as a level in the gap can make it, and is left out.", "Cell 3 gave no response to a field. Its ε∞ was very uneven or far too large, as a level in the gap can make it, and is left out.", "Cell 4 gave no elastic constants. The learned potential, which proposes the ions' moves, kept sliding into other minima.", "Cell 4's response to a field is kept, but is doubtful. Its gap in r²SCAN is under 0.25 eV on the spectrum's finer mesh, and defect levels often inflate such a cell's ε∞, which here is 12.0.", "HSE06's highest filled and lowest empty levels at Γ, which may be a defect's, lie 0.66, 1.29, 1.12, 1.17 eV apart in the cells. It puts the six levels on each side of the gap 0.65 eV further apart, on average, than r²SCAN does."]}, "run_times": ["melt and quenches on learned NEPs in LAMMPS, and an anneal on PET-MAD-S 1.6, 6 runs (100 atoms): 5,242 to 8,051 s each on 4 vCPUs (AMD EPYC).", "r²SCAN+rVV10 relaxation in VASP, 6 runs (100 atoms): 359 to 1,328 s each on 16 vCPUs (AMD EPYC, Intel Xeon).", "r²SCAN response to a field in VASP, 4 runs (100 atoms): 748 to 1,173 s each on 16 vCPUs (AMD EPYC).", "r²SCAN+rVV10 force constants in VASP, 4 runs (100 atoms): 260 to 671 s each on 16 vCPUs (AMD EPYC, Intel Xeon).", "r²SCAN+rVV10 elastic constants in VASP, 5 runs (100 atoms): 469 to 973 s each on 16 vCPUs (AMD EPYC, Intel Xeon).", "HSE06 levels in VASP, 4 runs (100 atoms): 47 to 132 s each on 16 vCPUs (AMD EPYC, Intel Xeon).", "r²SCAN optical spectrum in VASP, 4 runs (100 atoms): 125 to 212 s each on 16 vCPUs (AMD EPYC, Intel Xeon).", "r²SCAN+rVV10 elastic constants in VASP, with no result: 362 s on 16 vCPUs (Intel Xeon)."]}